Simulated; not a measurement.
{"formula": "Sr2RhRuO6", "space_group": "R-3", "property": "surface energy and band edges", "of": {"face": "(1 0 -1 1)", "termination": "half a plane of Rh, with O at 0.88 Å beneath it as cut"}, "method": {"name": "r²SCAN on a slab", "program": "dft", "known_error": "Magnets with a gap are untested, and on ten faces of other crystals ionisation energies were on average 0.8 eV too low in r²SCAN and 0.4 eV off in HSE06, and up to 1.7 and 1.1 too low."}, "notes": ["The slab was started in the crystal's magnetic order, and no other was tried at the face.", "The moments are sizes, for each element's outermost atoms, however deep those lie. Each is within a sphere whose radius is about 0.4 of its atom's shortest bond, so a change in that bond at the face changes the value by that alone.", "The cut leaves half of one plane on each side, and a face that ends in a whole plane can have very different values.", "The cut breaks 15.1 Sr–O (2.47 to 2.78 Å) and 11.3 Rh–O (2.03 Å) bonds per nm², for the two new faces together.", "The slab's atoms weren't shaken in DFT, so any distortion that orders the orbitals at the face may have been missed. In our tests with a U on six faces whose ions have a choice of orbitals, shaking lowered two surface energies, by 12 and 23%.", "The slab is bare and stoichiometric. A learned potential (PET-OMat) chose its cut and starting positions, from which r²SCAN relaxed it, with its middle held. A reconstruction may have been missed.", "The remaining notes are on the crystal's structure and ground state.", "r²SCAN can choose the wrong magnetic order, or give one to a crystal that really has none."], "caution": "Some of these results are doubtful; see the notes after them.", "structure": {"cell": {"a": 5.618, "c": 13.327}, "sites": [["Sr", "6c", 0, 0, 0.2494], ["Rh", "3a", 0, 0, 0], ["Ru", "3b", 0, 0, 0.5], ["O", "18f", 0.0074, 0.4427, 0.2492]], "relaxed_in": "r²SCAN", "starting_structure": "a calculated one from the Alexandria database", "slab": {"atoms": 100, "thickness_A": 22.9, "surface_cell": {"a": 5.5, "b": 9.66, "gamma": 91.4}}}, "values": {"surface_energy_J_per_m2": 1.4, "ionisation_energy_eV": 4.06, "electron_affinity_eV": 3.88, "gap_at_face_eV": 0.17, "tensile_surface_stress_averaged_over_directions_N_per_m": -1.2, "outer_atoms_move_out_from_slab_middle_A": {"Rh": -0.74}, "moment_within_spheres_of_topmost_atoms_μB": {"Ru": {"least": 0.52, "greatest": 1.36}}, "their_moment_within_spheres_in_the_crystal_μB": {"Ru": 1.45}}, "ground_state": {"method": "r²SCAN", "program": "dft", "energy_above_hull_meV_per_atom": 0, "magnetic_order": "ferromagnetic"}, "notes_on_the_results": {"notes": ["A calculation of the band edges in HSE06 failed, since the slab's spins changed in one of its runs.", "The surface stress isn't converged with thickness: a thinner slab gives -1.5 N/m.", "The remaining notes are on the crystal's structure and ground state.", "Without a U, the gap in r²SCAN of a compound with moments on an open d shell can be several times too narrow.", "The ground state leaves out spin–orbit coupling, which is strong on Ru, and can change or remove the moments, and with them the order and any gap."]}, "run_times": {"this_property": ["The learned potential PET-OMat, first guess at the structure, which DFT may not use (10 atoms): 10 s on 4 vCPUs (AMD EPYC).", "The learned potential PET-OMat, screening and relaxations of candidate slabs, 4 runs (at most 96 atoms): from 1.7 min (1 face) to 6.7 min (13 faces) on 16 vCPUs (AMD EPYC), summing to 14 min.", "r²SCAN relaxation in a fixed cell, 11 runs (spin-polarised, cell with vacuum): from 27 s (30 atoms, 16 k-points, 6 steps) to 3.7 min (100 atoms, 12 k-points, 8 steps) on 16 vCPUs (AMD EPYC), summing to 19 min.", "r²SCAN single point, 20 runs (spin-polarised): from 17 s (30 atoms, 16 k-points, cell with vacuum) to 5.3 min (60 atoms, 70 k-points, cell with vacuum) on 16 vCPUs (AMD EPYC), summing to 27 min.", "r²SCAN single point (10 atoms, 200 k-points, spin-polarised): 29 s on 4 vCPUs (AMD EPYC).", "r²SCAN single point with band energies, 3 runs (spin-polarised, cell with vacuum): from 2.9 min (60 atoms, 20 k-points, bands at 29 k-points) to 5.4 min (60 atoms, 70 k-points, bands at 29 k-points) on 16 vCPUs (AMD EPYC), summing to 14 min.", "r²SCAN single point with band energies, 2 runs (10 atoms, bands at 1 k-point, spin-polarised): 8 s (4×4×4 k-mesh) and 13 s (162 k-points) on 4 vCPUs (AMD EPYC).", "HSE06 single point with band energies (10 atoms, 4×4×4 k-mesh, bands at 3 k-points, spin-polarised): 41 s on 16 vCPUs (AMD EPYC).", "HSE06 single point, 3 runs (spin-polarised, cell with vacuum): from 4.5 min (40 atoms, 9 k-points) to 8.3 min (30 atoms, 16 k-points) on 16 vCPUs (AMD EPYC), summing to 18 min.", "HSE06 single point (60 atoms, 6 k-points, spin-polarised, cell with vacuum): 2.2 h on 16 vCPUs (AMD EPYC).", "Together these used 59 vCPU-hours.", "These runs were for 5 cuts of its faces together."]}}